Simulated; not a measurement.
{"formula": "Li2HfBr6", "space_group": "P-31c", "property": "spin–orbit splittings at the band edges", "method": {"name": "r²SCAN with spin–orbit coupling", "program": "dft", "known_error": "In our tests on 11 semiconductors with no atom heavier than tellurium, r²SCAN's split-off energies were typically 5% under the measured ones (in Carrier and Wei, arXiv:cond-mat/0403409), while its gaps are usually too narrow, and its spin splittings have had only one test against measurement (Sakano et al., arXiv:1205.3005)."}, "notes": ["The bands, and so the gap, were made self-consistent with spin–orbit coupling, with no atom moved.", "The crystal has an inversion, which with time reversal keeps every level twofold, so no band's spins are split.", "The remaining notes are on the crystal's structure and ground state.", "The gap of a halide in r²SCAN+rVV10 is typically 25 to 35% too narrow, by our tests.", "With spin–orbit coupling a gap in r²SCAN+rVV10 is usually too narrow, so it needn't be nearer the real one than the gap without."], "caution": "Some of these results are doubtful; see the notes after them.", "values": {"r²SCAN_gap_without_the_coupling_eV": 3.58, "r²SCAN_gap_with_the_coupling_eV": 3.39, "valence_top_at": "Γ", "conduction_bottom_at": "M", "valence_spin_splitting_meV": 0, "valence_spin_splitting_coefficient_α_eV_Å": 0, "conduction_spin_splitting_meV": 0, "conduction_spin_splitting_coefficient_α_eV_Å": 0}, "structure": {"cell": {"a": 6.638, "c": 12.445}, "sites": [["Li", "2a", 0, 0, 0.25], ["Li", "2c", "1/3", "2/3", 0.25], ["Hf", "2d", "2/3", "1/3", 0.25], ["Br", "12i", 0.012, 0.3448, 0.6288]], "relaxed_in": "r²SCAN+rVV10", "starting_structure": "a guess, made by putting other elements into another crystal's structure, and relaxing or resizing it with learned potentials"}, "ground_state": {"method": "r²SCAN+rVV10", "program": "dft", "energy_above_hull_meV_per_atom": 0, "magnetic_order": "none"}, "notes_on_the_results": {"notes": ["Without the coupling, the valence edge at Γ has three levels within 116 meV. With it, the second pair of levels there lies 82 meV lower than the first, and the third 191 meV lower. The closest fit to one threefold level has a split-off energy of 127 meV. That doesn't count as a value, since without the coupling another level lies only 107 meV beyond them, and may be among those pairs.", "Without the coupling, the conduction edge isn't a threefold level that lies clear of the other bands, so it gets no split-off energy."]}, "run_times": {"this_property": ["r²SCAN single point, 2 runs (18 atoms): 16 s (32 k-points) and 29 s (108 k-points) on 4 vCPUs (Intel Xeon).", "r²SCAN single point with band energies (18 atoms, 32 k-points, bands at 30 k-points): 8 s on 16 vCPUs (Intel Xeon).", "r²SCAN single point with band energies (18 atoms, 32 k-points, bands at 19 k-points): 27 s on 4 vCPUs (Intel Xeon).", "r²SCAN+SOC single point with band energies (18 atoms, 32 k-points, with a search for the band edges over many further k-points): 14 s on 16 vCPUs (Intel Xeon).", "Together these used 11 vCPU-minutes."]}}